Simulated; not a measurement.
{"formula": "RbMnF3", "space_group": "Pm-3m", "property": "the electronic and static permittivities, Born charges and optical vibrations at Γ", "method": {"name": "the dielectric response, starting from the crystal as relaxed in PBE+U (U = 3.9 eV on Mn)", "program": "our DFT code", "run_in": "PBE+U", "as_run": ["Our DFT code calculated the response to a field and the vibrations at Γ by perturbation theory in PBE+U, for the relaxed crystal, in its magnetic order."], "by_quantity": ["birefringence: PBE+U, of the electrons alone, at long wavelengths; in size", "refractive index: PBE+U, of the electrons alone, at long wavelengths"], "in_general": "Perturbation theory gives the electronic permittivity and, except in most magnets, the Born charges. Where it can't take the ground state's functional, another stands in. Harmonic vibrations give the ions' part. Against measurements, r²SCAN's electronic permittivity was typically 5% off (HSE06's 2%), at worst 31% high or 66% low, and the top frequency 3%. Across 120 crystals, r²SCAN's static permittivity was typically 4% off below 20, and 21% above. Our DFT code gives the electrons' response and force constants. A repeat uses VASP. Our own scripts take slopes where runs give only forces or Berry phases, impose symmetry and sum rules, find the modes, and apply Gonze and Lee's formulas."}, "notes": ["Our DFT code calculated the response to a field and the vibrations at Γ by perturbation theory in PBE+U, for the relaxed crystal, in its magnetic order."], "structure": {"cell": {"a": 4.326}, "sites": [["Rb", "1a", 0, 0, 0], ["Mn", "1b", 0.5, 0.5, 0.5], ["F", "3c", 0, 0.5, 0.5]], "relaxed_in": "PBE+U (U = 3.9 eV on Mn)", "starting_structure": "a calculated one from the Materials Project"}, "values": {"electronic_permittivity": 2.36, "static_permittivity": 9.7, "refractive_index": 1.536, "birefringence": 0, "lowest_optical_vibration_at_Γ_in_cm⁻¹": 92, "highest_vibration_at_Γ_without_the_longitudinal_shift_in_cm⁻¹": 335, "highest_vibration_at_Γ_with_the_longitudinal_shift_in_cm⁻¹": 422}, "notes_on_the_results": {"notes": ["Electronic permittivity ε∞, with the ions held: 2.36. Well below the gap and above the vibrations, the mean gives a refractive index of 1.536.", "Born charges in e, as means over directions: Rb +1.24, Mn +2.38, F −1.21 (principal values −1.76, −0.93 and −0.93).", "Static permittivity, with the ions free and the cell held: 9.67. Of the 7.31 that the ions add to the mean, 3.24 comes from the vibration at 92 cm⁻¹ (kinetic energy 56% Rb, 27% F and 17% Mn), 3.18 from that at 178 cm⁻¹ (56% F and 44% Mn) and 0.89 from that at 335 cm⁻¹ (88% F and 12% Mn). The polar vibrations' mean frequency, weighted by what each adds and taken over inverse squares, is 122 cm⁻¹.", "Optical vibrations at Γ, without the longitudinal shift, in cm⁻¹: 92* (×3), 135 (×3), 178* (×3), 335* (×3). Those marked * are infrared-active. The lowest one's kinetic energy is 56% Rb, 27% F and 17% Mn, and the highest one's 88% F and 12% Mn. With the field that a long polar wave brings, the highest frequency in any direction is 422 cm⁻¹, and that vibration's kinetic energy is 74% F and 25% Mn."]}, "run_times": {"this_calculation": ["Our DFT code, PBE+U DFPT Γ-point phonons, permittivity and Born charges with their ground state (10 atoms, 4×4×4 k-mesh, spin-polarised): 89 s on 4 vCPUs (AMD EPYC)."]}}